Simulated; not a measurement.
{"formula": "Na2SO3", "space_group": "P-3", "property": "relaxed structure and ground state", "method": {"name": "vdW-DF-cx", "program": "VASP 6.6.1", "in_general": "The crystal is relaxed with density functional theory in VASP, a plane-wave PAW code, using vdW-DF-cx, a nonlocal van der Waals functional, with spin. DFT starts from a learned potential's guess (PET-MAD or PET-OMat) where that lies near the starting structure, and from the starting structure too where the guess goes far. A few collinear magnetic orders are tried wherever a moment survives, and the relaxation keeps the starting symmetry unless such an order lowers it. All this is at 0 K, for perfectly ordered crystals, without zero-point energy, spin–orbit coupling or a Hubbard U. VASP gives the energies, forces and stresses, and our own optimiser moves the atoms and the cell, with the stress corrected for the finite cutoff."}, "values": {"volume_Å3_per_atom": 13.37, "density_g_per_cm3": 2.61, "formation_energy_eV_per_atom": -1.746, "band_gap_eV": 4.93, "least_direct_gap_eV": 5.2, "magnetic_order": "none"}, "structure": {"cell": {"a": 5.502, "c": 6.119}, "sites": [["Na", "1a", 0, 0, 0], ["Na", "1b", 0, 0, 0.5], ["Na", "2d", "1/3", "2/3", 0.1589], ["S", "2d", "1/3", "2/3", 0.6629], ["O", "6g", 0.1204, 0.3817, 0.766]], "relaxed_in": "vdW-DF-cx", "starting_structure": "a calculated one from the Materials Project", "before_relaxation": {"space_group": "P-3", "cell": {"a": 5.523, "c": 6.199}, "sites": [["Na", "1a", 0, 0, 0], ["Na", "1b", 0, 0, 0.5], ["Na", "2d", "1/3", "2/3", 0.1659], ["S", "2d", "1/3", "2/3", 0.6649], ["O", "6g", 0.1208, 0.3823, 0.7652]]}}, "notes_on_the_results": {"notes": ["Relaxed Na₂SO₃: space group P-3, 12 atoms in the primitive cell, 13.37 Å³ per atom, 2.61 g/cm³", "Neighbours: Na1 has 6 O at 2.35 Å [NaO₆ octahedron, angles 87 to 93°]. Na2 has 6 O at 2.47 Å [NaO₆ octahedron, angles 81 to 99°]. Na3 has 6 O (3 at 2.42 and 3 at 2.79 Å) and 2 S at 3.03 and 3.08 Å [3 more O at 3.18 Å]. S has 3 O at 1.55 Å and 2 Na at 3.03 and 3.08 Å. O has 1 S at 1.55 Å and 4 Na (3 at 2.35 to 2.47 and 1 at 2.79 Å). The shortest Na–Na distance is 3.06 Å.", "Formation energy: −1.746 eV per atom, from bcc Na (space group Im-3m), orthorhombic S₈ (space group Fddd) and O₂ molecules.", "Magnetism: no moments survive from a start with parallel spins.", "Band gap (vdW-DF-cx): 4.93 eV, indirect, from A to a point near k = (0.33, 0.33, 0.13). The least direct gap is 5.20 eV, at a point near k = (0.31, 0.27, 0.17). Here k is in the reciprocal axes of the conventional cell."]}, "run_times": {"this_calculation": ["VASP, vdW-DF-cx single point, 2 runs (12 atoms): 44 s (36 k-points, spin-polarised, light settings) and 54 s (150 k-points) on 16 vCPUs (AMD EPYC).", "The learned potential PET-OMat, finite-difference Hessian to precondition DFT's relaxation (12 atoms): 10 s on 4 vCPUs (AMD EPYC).", "VASP, vdW-DF-cx relaxation (12 atoms, 36 k-points, 3 steps): 62 s on 16 vCPUs (AMD EPYC).", "VASP, vdW-DF-cx single point with band energies, 3 runs (12 atoms, 4×4×4 k-mesh): from 38 s (bands at 15 k-points) to 94 s (bands at 144 k-points) on 16 vCPUs (AMD EPYC), summing to 3.0 min.", "Together these used 91 vCPU-minutes."]}}